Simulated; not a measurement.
{"formula": "Sr(N3)F", "space_group": "P2_1/m", "property": "lattice thermal conductivity", "of": {"temperature_K": 300}, "method": {"name": "harmonic phonons by finite displacements in r²SCAN", "program": "Our DFT code for the forces and phonopy 4.13 for the interpolation, with our own scripts for the force constants and sums", "known_error": "In our tests of r²SCAN, 11 of 136 crystals with a measured structure had an imaginary mode, and in 7 crystals whose lowest mode was at 20i to 73i cm⁻¹, VASP's lay within 9 cm⁻¹ of it."}, "notes": ["Wavevectors q are in the reciprocal axes of the conventional cell.", "The remaining notes are on the crystal's structure and ground state.", "r²SCAN makes azides too stable beside N₂. So an azide can seem stable though the real one would release energy by giving off N₂.", "The gap in r²SCAN is typically 20 to 30% too narrow, by our tests."], "caution": "Some of these results are doubtful; see the notes after them.", "structure": {"cell": {"a": 5.57, "b": 3.91, "c": 6.723, "beta": 100.08}, "sites": [["Sr", "2e", 0.1685, 0.25, 0.3075], ["N", "2e", 0.1414, 0.25, 0.8831], ["N", "2e", 0.3373, 0.25, 0.8403], ["N", "2e", 0.5307, 0.25, 0.7966], ["F", "2e", 0.8076, 0.25, 0.4714]], "relaxed_in": "r²SCAN", "starting_structure": "a calculated one from the Alexandria database"}, "values": {"conductivity_W_per_m_K": null}, "ground_state": {"method": "r²SCAN", "program": "our DFT code", "energy_above_hull_meV_per_atom": 77, "magnetic_order": "none"}, "notes_on_the_results": {"notes": ["No conductivity was calculated, since the Boltzmann equation needs every phonon to be real.", "There are imaginary modes at 1 of the 10 wavevectors that were calculated. The lowest calculated mode is 27i cm⁻¹ at q = (1/2, 0, 1/2). It has 39% of its kinetic energy on Sr, 31% on F and 30% on N. F moves furthest. So the crystal would distort at 0 K, unless zero-point motion prevents it. Heat can make such a structure stable, which harmonic phonons can't show."]}, "run_times": {"this_property": ["Our DFT code, r²SCAN single point, 83 runs: from 4 s (10 atoms, 64 k-points) to 21 s (20 atoms, 32 k-points) on 4 vCPUs, summing to 15 min.", "Our DFT code, r²SCAN single point, 30 runs (40 atoms, 16 k-points): 6 to 25 s each on 16 vCPUs, summing to 5.9 min.", "Our DFT code, r²SCAN DFPT permittivity and Born charges with their ground state (10 atoms, 60 k-points, further k-points of its own for the field's response): 7 s on 16 vCPUs (AMD EPYC).", "phonopy, phonon spectrum and thermal properties from given force constants (10 atoms): 3 s on 4 vCPUs (AMD EPYC).", "phonopy, phonon density of states from given force constants (10 atoms): 2 s on 4 vCPUs (AMD EPYC).", "Together these used 2.6 vCPU-hours."]}}